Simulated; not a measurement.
{"formula": "HfTi2Ni", "space_group": "P4/mmm", "property": "orbital make-up of the electronic states", "method": {"name": "r²SCAN, with Löwdin's projections of the states", "program": "our DFT code", "known_error": "In our tests on 61 crystals, our DFT code and VASP agreed within 0.05 eV on a centre and 1 point on a share nine times in ten, but another choice of orbitals often changes a share by 10 to 60% of itself, and typically moves a centre by 0.1 eV, or by 0.3 for an early metal's d and 0.7 for a metal's p."}, "notes": ["Our DFT code projects the states on free atoms' orbitals, made orthogonal by Löwdin's method, and our own script averages over energy, so counts and shares are approximate.", "A shell's centre is the mean energy of the middle 80% of its filled states, over all its element's atoms, and its marks are the means around their 10% and 90% points. Its count includes its share of the bonds, so a formally empty shell has one too.", "Energies are from the Fermi level, and states are counted down to −12 eV, or −17 for Hf 5d and Ti 3d. A shell may have gaps between its marks, so its centre is a mean and needn't be a level. Weight in a distant band can pull a mark far out, and the centre too.", "Densities of states are of both spins, and are converged to about 5%, except beside narrow peaks and in dips. Those at the Fermi level are averaged over about 0.1 eV, so beside a steep edge they take in its tail.", "The rest of the states lies in shells that aren't named, such as most elements' outer s, or in no orbital, as between the atoms. Most metals' empty p shells aren't projected on, so their neighbours' counts and shares take in part of that weight.", "These states are calculated without spin–orbit coupling, which would split Hf 5d."], "structure": {"cell": {"a": 3.047, "c": 7.035}, "sites": [["Hf", "1a", 0, 0, 0], ["Ti", "2h", 0.5, 0.5, 0.2899], ["Ni", "1b", 0, 0, 0.5]], "relaxed_in": "r²SCAN", "starting_structure": "a calculated one from the Alexandria database"}, "values": {"filled_shells": {"Hf 5d": {"electrons_per_atom": 3.3, "centre_eV": -1.5, "lower_mark_eV": -3.3, "upper_mark_eV": -0.4}, "Ti 3d": {"electrons_per_atom": 2.9, "centre_eV": -1.63, "lower_mark_eV": -3.5, "upper_mark_eV": -0.2}, "Ni 3d": {"electrons_per_atom": 8.8, "centre_eV": -2.45, "lower_mark_eV": -3.3, "upper_mark_eV": -1.1}}, "states_at_the_fermi_level_per_eV_per_atom": 0.95, "mean_states_per_eV_per_atom_in_ranges_from_the_fermi_level": {"−1.5 to 0 eV": 1.15, "−0.3 to 0 eV": 1.07, "0 to 0.3 eV": 0.98, "0 to 1.5 eV": 1.26}, "shares_at_the_fermi_level_percent": {"Ti 3d": 58, "Ni 3d": 15, "Hf 5d": 13, "the rest": 14}, "states_at_the_fermi_level_per_eV_per_atom_of_its_element": {"Hf 5d": 0.49, "Ti 3d": 1.1, "Ni 3d": 0.55}}, "ground_state": {"method": "r²SCAN", "program": "our DFT code", "energy_above_hull_meV_per_atom": 101, "magnetic_order": "none"}, "notes_on_the_results": {"notes": ["Within 1.5 eV of the Fermi level the density of states, per eV and atom and averaged over about 0.1 eV, is highest (1.58) at the upper end of that range. Within 1.5 eV of the Fermi level it is lowest (0.92) at +0.10 eV."]}, "run_times": {"this_property": ["Our DFT code, r²SCAN single point with density of states (4 atoms, 720 k-points, 4,840-point k-mesh for the density of states): 33 s on 4 vCPUs (Intel Xeon)."]}}